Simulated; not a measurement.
{"compound": "Lu(thd)3(C7H10N2)", "formula": "C40H67LuN2O6", "g_per_mol": 847.0, "ligands_with_charges_guessed_from_their_bond_lengths": {"thd": "CC(C)(C)C(=O)C=C([O-])C(C)(C)C, bound by 2 O in the start", "C7H10N2": "CN(C)c1ccncc1, bound by 1 N in the start"}, "crystal": "This packing is hypothetical. The start is the measured structure of Tb(thd)3(C7H10N2) (at 160 K, Clegg et al., 2000, doi:10.1107/S0108270100011641; COD 2011577), with its Tb replaced by Lu. A real crystal of the compound, if there is one, may pack or join in another way, which would probably make it less volatile. As it's used here, it's in P2_1 and is made of molecules, with 2 C40H67LuN2O6 in a primitive cell.", "method": "Plane-wave PAW DFT in VASP 6.6.1, at 520 eV, without spin–orbit coupling. rev-vdW-DF2 relaxed the crystal, with its cell and in its starting symmetry unless a mode at Γ proved clearly unstable, and the free molecule. r²SCAN-D4, r²SCAN+rVV10 and, in all but the dearest crystals, PBE0-D4 are single points on those structures. The compound is taken to stay this crystal and to evaporate whole: melting, other crystal forms, the loss of a ligand and decomposition weren't calculated, so a value doesn't show that it can be sublimed. Each molecule is in a cube that keeps it over 9 Å from its images, with a dipole correction. The crystal's k-mesh is 2×2×1 for its energies, in a primitive cell of 10.8×10.8×18.8 Å, and repeats over at least 10.5 Å for its relaxation. PBE0's exact exchange is cut off at 7 Å in both phases. No larger or smaller molecule was tried in the vapour. Its vibrations weren't calculated, so it has no vapour pressure, and the crystal's stability is untested.", "known_errors": ["In a check against measurements, rev-vdW-DF2 met our marks for enthalpies and temperatures, but missed our mark for changes between like compounds. They're mostly halides, carbonyls, cyclopentadienyls and β-diketonates, with no amide or alkoxide. Some vibrations, single points and gases' shapes were redone after its first scores.", "On 69 measured crystals the enthalpy's mean error was 13% in rev-vdW-DF2, 13% in r²SCAN-D4, 19% in r²SCAN+rVV10 and 11% in PBE0-D4, with biases of +8%, +3%, +17% and +3%. Part of that is the measurements', as two of one compound differ by 13% on average, in the 39 that have several. In rev-vdW-DF2 the change between 92 like pairs was off by 14 kJ/mol (81% of its mean size), with the right sign in 40 of the 53 changes of 10 kJ/mol or more.", "On 29, the kelvins at which a measured pressure is reached were off by 8%, 12%, 8% and 12%, in that order of methods, and the pressures by a mean 1.0, 1.6, 1.0 and 1.7 powers of ten. For the 16 metal-organics, hypothetical packings included, log10 of the calculated pressure over the measured one averaged +1.2, +1.9, +0.1 and +2.4, and 9 M(acac)3's entropies of sublimation were 12 to 20% too high, which r²SCAN+rVV10's high enthalpies offset.", "Hypothetical packings were off by 24% in 25 enthalpies and 15% in 6 temperatures, in rev-vdW-DF2. The worst temperature, ZrBr4's, was off by -44%.", "A second DFT program, our DFT code, repeated 44 early crystals' static energies on the same structures. It differed by a mean 1.5% in r²SCAN+rVV10, but was always lower in rev-vdW-DF2: by 4 to 7% for compounds with carbon, and by up to 18% for halides.", "In small crystals, 680 eV (six tested) or finer grids (five) moved the static energies by 0.6% at most. Another 3 Å on the least vacuum and the mesh's least repeat (eleven) moved them by up to 0.3%, or 2% in SbI3. A larger cell for the vibrations moved six crystals' entropies by up to 1.6%, and their lowest optical modes by up to 7%, but in 39 whose first cell had forces of over 0.04 eV/Å it moved the entropy by up to 6%, and in 17 of those a low mode by 10 to 58%. ", "For a random 30 early molecules of over 35 atoms, a longer search of the gas's shapes, from another seed, gained at most 0.6 kJ/mol (0.3% of the static energy). "], "spin": {"net_unpaired_electrons": "0", "about": "No other spin of the crystal's own molecule was calculated. The 4f shell of Lu is held in the core, and isn't counted."}, "sublimation": [{"change": "Lu(thd)3(C7H10N2), crystal → Lu(thd)3(C7H10N2), gas", "static_energy_kJ_per_mol": {"rev-vdW-DF2": 215.9, "r²SCAN-D4": 184.8, "r²SCAN+rVV10": 220.0, "PBE0-D4": 171.6, "range": "48.4 kJ/mol, 24% of their mean size"}, "enthalpy_at_298_K_kJ_per_mol_guessed_as_2RT_less": {"rev-vdW-DF2": 210.9, "r²SCAN-D4": 179.9, "r²SCAN+rVV10": 215.1, "PBE0-D4": 166.7, "range": "48.4 kJ/mol, 25% of their mean size"}}], "parts_of_the_first_static_energy_kJ_per_mol": {"parting_the_rigid_molecules_in_rev-vdW-DF2": 235.9, "their_relaxing_in_the_gas_in_rev-vdW-DF2": -20.0, "the_D4_term_of_r²SCAN-D4": 140.2, "the_D4_term_of_PBE0-D4": 220.0}, "in_rev-vdW-DF2": {"mean_bonds_Å": {"relaxed_crystal": {"Lu–O": 2.229, "Lu–N": 2.439}, "gas": {"Lu–O": 2.221, "Lu–N": 2.464}}, "crystal": {"density_g_per_cm3": 1.375, "short_contacts_between_molecules_Å": {"C···H": 2.7, "H···H": 2.13, "C···C": 3.39, "Lu···C": 4.25}, "space_group": "P2_1", "hall_symbol": "P 2yb", "cell_Å_and_degrees": [10.777, 18.77, 10.825, 90.0, 110.898, 90.0], "fractional_sites": "Lu 0.1837 0.7487 0.7319; O 0.0093 0.7450 0.5445; O 0.1656 0.6350 0.6696; O 0.3009 0.8326 0.8713; O 0.2477 0.8221 0.6037; O 0.2083 0.6974 0.9269; O 0.0260 0.7972 0.7905; N 0.7884 0.6252 0.8232; N 0.4079 0.7060 0.7689; C 0.6216 0.6633 0.9124; C 0.5697 0.6654 0.6774; C 0.9743 0.6243 0.4762; C 0.3794 0.9118 0.7448; C 0.0896 0.7740 0.0200; C 0.6640 0.6501 0.8047; C 0.4964 0.6909 0.8898; C 0.4462 0.6920 0.6657; C 0.9398 0.6970 0.4664; C 0.0864 0.5967 0.5769; C 0.3652 0.8885 0.8628; C 0.3222 0.8773 0.6219; C 0.1781 0.7177 0.0256; C 0.0162 0.8104 0.9029; C 0.8840 0.6168 0.9569; C 0.8417 0.6313 0.7172; C 0.7232 0.6636 0.2788; C 0.8588 0.7692 0.2617; C 0.7361 0.7714 0.4199; C 0.2542 0.5101 0.5610; C 0.1385 0.4903 0.7227; C 0.0144 0.4722 0.4806; C 0.3139 0.9494 0.0415; C 0.4998 0.9982 0.9783; C 0.5269 0.8808 0.0932; C 0.4794 0.8640 0.5028; C 0.3820 0.9846 0.5065; C 0.2376 0.8867 0.3733; C 0.1684 0.6723 0.2487; C 0.2916 0.6040 0.1305; C 0.3756 0.7229 0.2302; C 0.8970 0.9216 0.7947; C 0.7775 0.8252 0.8670; C 0.9412 0.9037 0.0350; C 0.8135 0.7239 0.3566; C 0.1209 0.5170 0.5831; C 0.4275 0.9304 0.9925; C 0.3538 0.9041 0.5015; C 0.2500 0.6787 0.1581; C 0.9100 0.8657 0.9020; H 0.6870 0.6537 0.0139; H 0.5925 0.6569 0.5881; H 0.9105 0.5876 0.4038; H 0.4381 0.9594 0.7487; H 0.0732 0.7882 0.1104; H 0.4636 0.7022 0.9725; H 0.3729 0.7036 0.5677; H 0.8428 0.5836 0.0168; H 0.9150 0.6687 0.0066; H 0.9726 0.5899 0.9519; H 0.8524 0.6876 0.6923; H 0.7787 0.6033 0.6276; H 0.9406 0.6068 0.7498; H 0.7741 0.6290 0.2296; H 0.6355 0.6866 0.2017; H 0.6876 0.6299 0.3427; H 0.9094 0.7361 0.2101; H 0.9280 0.8112 0.3169; H 0.7722 0.7945 0.1866; H 0.6976 0.7403 0.4849; H 0.6508 0.7961 0.3424; H 0.8006 0.8136 0.4801; H 0.3322 0.5415 0.6349; H 0.2851 0.4537 0.5692; H 0.2450 0.5289 0.4615; H 0.2115 0.5231 0.7987; H 0.1722 0.4345 0.7344; H 0.0434 0.4925 0.7395; H 0.0417 0.4153 0.4919; H 0.0017 0.4877 0.3788; H 0.9173 0.4772 0.4923; H 0.2381 0.9818 0.9670; H 0.3522 0.9804 0.1341; H 0.2650 0.9007 0.0583; H 0.5841 0.9861 0.9469; H 0.4331 0.0357 0.9063; H 0.5395 0.0260 0.0742; H 0.6099 0.8671 0.0605; H 0.4774 0.8313 0.1044; H 0.5685 0.9074 0.1902; H 0.5649 0.8759 0.5933; H 0.5046 0.8804 0.4167; H 0.4635 0.8060 0.4976; H 0.4758 0.9989 0.5862; H 0.3010 0.0155 0.5207; H 0.3912 0.0014 0.4124; H 0.1482 0.9174 0.3660; H 0.2116 0.8299 0.3697; H 0.2647 0.8997 0.2870; H 0.1417 0.7243 0.2789; H 0.2279 0.6440 0.3401; H 0.0767 0.6413 0.2025; H 0.2044 0.5704 0.0790; H 0.3495 0.5777 0.2247; H 0.3523 0.6067 0.0680; H 0.3502 0.7769 0.2526; H 0.4378 0.7275 0.1693; H 0.4350 0.6967 0.3241; H 0.8734 0.8965 0.6974; H 0.9906 0.9515 0.8168; H 0.8177 0.9598 0.7901; H 0.7814 0.7856 0.9435; H 0.7529 0.7972 0.7716; H 0.6957 0.8626 0.8585; H 0.9417 0.8673 0.1148; H 0.8640 0.9441 0.0256; H 0.0381 0.9310 0.0659"}, "gas": {"Lu(thd)3(C7H10N2)": {"search": "The learned potential OrbMol-v2 relaxed 40 shaken starts, with any groups turned, and no other isomer tried. DFT relaxed the shape that it has in the crystal's start, and the potential's lowest. The second ended lower, by 0.7 kJ/mol.", "ligand_atoms_at_bonding_distance": "Lu has 1 N and 6 O", "dipole_D": 7.36, "structure_Å": "Lu 0.259 0.120 -0.330; O 1.350 0.759 -2.150; O 0.995 2.160 0.138; O -0.929 -1.744 0.112; O -1.344 0.078 -1.852; O 0.980 -0.229 1.748; O 1.803 -1.428 -0.560; N -4.525 2.165 3.822; N -1.563 1.056 1.040; C -2.211 2.198 3.066; C -3.862 1.021 1.778; C 2.475 2.771 -1.610; C -2.488 -1.988 -1.655; C 2.125 -2.302 1.619; C -3.564 1.808 2.918; C -1.276 1.805 2.124; C -2.850 0.685 0.894; C 2.188 1.673 -2.449; C 1.854 2.970 -0.366; C -1.863 -2.399 -0.456; C -2.214 -0.759 -2.284; C 1.511 -1.244 2.317; C 2.270 -2.330 0.219; C -5.878 1.653 3.684; C -4.154 2.894 5.024; C 3.836 2.645 -4.173; C 1.802 1.364 -4.889; C 3.690 0.180 -3.726; C 3.198 5.152 -0.119; C 0.843 4.967 0.715; C 2.696 3.694 1.855; C -1.094 -4.518 0.618; C -3.353 -4.502 -0.472; C -2.963 -3.165 1.616; C -3.785 0.965 -3.119; C -3.971 -1.349 -4.069; C -1.975 0.068 -4.615; C 2.184 -2.399 4.520; C 1.999 0.095 4.362; C -0.067 -1.337 4.221; C 2.314 -3.891 -1.734; C 4.422 -2.804 -0.898; C 3.348 -4.656 0.417; C 2.891 1.496 -3.808; C 2.165 4.204 0.500; C -2.331 -3.659 0.298; C -2.999 -0.298 -3.525; C 1.429 -1.243 3.856; C 3.080 -3.439 -0.477; H -1.878 2.795 3.914; H -4.870 0.663 1.578; H 3.194 3.507 -1.951; H -3.252 -2.627 -2.084; H 2.556 -3.115 2.194; H -0.227 2.088 2.230; H -3.079 0.070 0.021; H -5.911 0.551 3.752; H -6.320 1.951 2.719; H -6.502 2.067 4.484; H -3.664 3.849 4.776; H -3.468 2.311 5.666; H -5.058 3.118 5.601; H 3.303 3.606 -4.241; H 4.292 2.445 -5.156; H 4.654 2.750 -3.443; H 1.207 2.289 -4.965; H 1.123 0.535 -4.651; H 2.268 1.173 -5.869; H 4.486 0.250 -2.968; H 4.159 -0.038 -4.699; H 3.026 -0.654 -3.454; H 2.853 5.557 -1.083; H 3.367 6.003 0.560; H 4.167 4.653 -0.277; H 0.452 5.351 -0.241; H 1.009 5.824 1.387; H 0.080 4.311 1.158; H 2.864 4.542 2.538; H 3.652 3.160 1.726; H 1.982 2.999 2.319; H -0.644 -4.916 -0.306; H -1.382 -5.372 1.252; H -0.333 -3.922 1.143; H -4.285 -3.948 -0.661; H -2.950 -4.846 -1.438; H -3.612 -5.395 0.120; H -3.863 -2.558 1.419; H -2.248 -2.547 2.178; H -3.259 -4.025 2.239; H -4.314 1.377 -3.993; H -3.104 1.733 -2.723; H -4.535 0.733 -2.345; H -4.755 -1.603 -3.338; H -3.450 -2.276 -4.357; H -4.472 -0.954 -4.968; H -1.396 -0.817 -4.925; H -1.272 0.825 -4.243; H -2.495 0.466 -5.502; H 1.777 -3.378 4.225; H 2.090 -2.318 5.615; H 3.258 -2.379 4.274; H 1.895 0.159 5.457; H 1.466 0.940 3.905; H 3.068 0.188 4.111; H -0.493 -2.295 3.884; H -0.634 -0.521 3.749; H -0.192 -1.271 5.315; H 2.105 -3.036 -2.391; H 1.353 -4.356 -1.463; H 2.911 -4.632 -2.289; H 5.030 -3.539 -1.451; H 4.995 -2.474 -0.016; H 4.248 -1.932 -1.545; H 3.986 -4.404 1.279; H 3.874 -5.429 -0.166; H 2.411 -5.095 0.794"}}}, "run_times": ["r²SCAN single point on a molecule, to choose its spin, in VASP (116 atoms): 131 s on 32 vCPUs (Intel Xeon).", "rev-vdW-DF2 relaxation of a crystal and its cell in VASP (232 atoms): 1,195 s on 32 vCPUs (AMD EPYC).", "single points on a crystal, up to r²SCAN+rVV10, in VASP (232 atoms): 2,278 s on 32 vCPUs (AMD EPYC).", "single points on a crystal, up to PBE0, in VASP (232 atoms): 38,648 s on 32 vCPUs (AMD EPYC).", "rev-vdW-DF2 single point on a molecule in its crystal's shape, in VASP (116 atoms): 366 s on 32 vCPUs (AMD EPYC).", "a search of a molecule's shapes, with the learned potential OrbMol-v2 (116 atoms): 634 s on 8 vCPUs (AMD EPYC).", "rev-vdW-DF2 relaxation of a molecule in VASP, 2 runs (116 atoms): 4,728 to 8,315 s each on 32 vCPUs (Intel Xeon).", "single points on a molecule, up to r²SCAN+rVV10, in VASP (116 atoms): 3,645 s on 32 vCPUs (AMD EPYC).", "single points on a molecule, up to PBE0, in VASP (116 atoms): 5,968 s on 32 vCPUs (AMD EPYC)."]}